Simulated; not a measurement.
{"formula": "BiCoF6", "space_group": "P-1", "property": "orbital make-up of the electronic states", "method": {"name": "r²SCAN+U (U = 2.3 eV on Co), with Löwdin's projections of the states", "program": "our DFT code", "known_error": "In our tests on eleven compounds of Cr to Ni, VASP's U, which acts on other orbitals than our DFT code's, gave the d states 1 to 9 points more of the valence edge, in one made the lowest empty state another band's, and moved the d states' centre up by up to 0.4 eV and the anion's p down by up to 0.6 in the five where those were compared, while another choice of orbitals often changes a share by 10 to 60% of itself."}, "notes": ["Our DFT code projects the states on free atoms' orbitals, made orthogonal by Löwdin's method, and our own script averages over energy, so counts and shares are approximate.", "A shell's centre is the mean energy of the middle 80% of its filled states, over all its element's atoms, and its marks are the means around their 10% and 90% points. Its count includes its share of the bonds, so a formally empty shell has one too.", "What a shell has below the lowest energy that is counted, as in the 2s bands of N, O and F, is left out, so its count can be short.", "Energies are from the valence-band top, and states are counted down to −12 eV, or −17 for Bi 6s. A shell may have gaps between its marks, so its centre is a mean and needn't be a level. Weight in a distant band can pull a mark far out, and the centre too.", "The U lowers the filled states of the shell that it acts on and raises the empty ones, so these figures depend on its size.", "The shares of the highest filled and the lowest empty state are means over any states that are degenerate with them. Those within 0.3 eV can differ, since a flatter band nearby can outweigh that state.", "The rest of the states lies in shells that aren't named, such as most elements' outer s, or in no orbital, as between the atoms. Most metals' empty p shells aren't projected on, so their neighbours' counts and shares take in part of that weight.", "These states are calculated without spin–orbit coupling, which would split Bi 6p.", "The remaining notes are on the crystal's structure and ground state.", "In our tests on five chlorides and bromides, the gap in r²SCAN with a U was up to 1.5 eV too narrow. We have tested no fluoride, whose gap may be several eV too narrow.", "r²SCAN+U can choose the wrong magnetic order, or give one to a crystal that really has none.", "With a U, an order of the d orbitals can distort a crystal far more than it really does."], "caution": "The crystal's structure or ground state is in some doubt; see the notes after the results.", "structure": {"cell": {"a": 5.207, "b": 5.251, "c": 10.303, "alpha": 75.63, "beta": 89.78, "gamma": 60.8}, "sites": [["Bi", "2i", 0.2341, 0.5176, 0.7502], ["Co", "1a", 0, 0, 0], ["Co", "1f", 0.5, 0, 0.5], ["F", "2i", 0.0552, 0.2254, 0.1105], ["F", "2i", 0.1783, 0.3665, 0.3695], ["F", "2i", 0.2227, 0.1088, 0.8636], ["F", "2i", 0.2251, 0.9413, 0.5966], ["F", "2i", 0.3451, 0.6571, 0.0944], ["F", "2i", 0.4946, 0.7607, 0.3845]], "relaxed_in": "r²SCAN+U (U = 2.3 eV on Co)", "starting_structure": "a calculated one, made by putting other elements into a structure from the Materials Project or the Crystallography Open Database and relaxing it with the learned potential PET-OMat"}, "values": {"filled_shells": {"Bi 6s": {"electrons_per_atom": 1.9, "centre_eV": -7.1, "lower_mark_eV": -9.2, "upper_mark_eV": -0.4}, "Bi 6p": {"electrons_per_atom": 0.9, "centre_eV": -4.09, "lower_mark_eV": -5.6, "upper_mark_eV": -2.2}, "Co 3d": {"electrons_per_atom": 6.6, "centre_eV": -4.97, "lower_mark_eV": -7.0, "upper_mark_eV": -1.2}, "F 2p": {"electrons_per_atom": 5.6, "centre_eV": -2.85, "lower_mark_eV": -5.1, "upper_mark_eV": -1.5}}, "shares_within_0.3_eV_of_the_valence_band_top_percent": {"F 2p": 67, "Bi 6s": 19, "Co 3d": 12, "Bi 6p": 1, "the rest": 1}, "shares_within_0.3_eV_of_the_conduction_band_bottom_percent": {"Co 3d": 88, "F 2p": 11, "Bi 6p": 1}, "shares_of_the_highest_filled_state_percent": {"F 2p": 69, "Bi 6s": 20, "Co 3d": 8, "Bi 6p": 1, "the rest": 1}, "shares_of_the_lowest_empty_state_percent": {"Co 3d": 89, "F 2p": 9, "Bi 6p": 1}}, "ground_state": {"method": "r²SCAN+U", "program": "our DFT code", "energy_above_hull_meV_per_atom": 46, "magnetic_order": "ferrimagnetic", "kind_of_order_is_decided_in_this_method": null}, "notes_on_the_results": {"notes": ["The remaining notes are on the crystal's structure and ground state.", "The starting structure has space group R-3 with 8 atoms in the primitive cell.", "Its opposed Co moments are equal, as in an antiferromagnet, and it counts as ferrimagnetic only because no symmetry relates their sites.", "Against the structure on which the magnetic orders were first compared, the change to the lowest one's structure strains the crystal by up to 1.6% and shifts atoms by up to 0.25 Å.", "The electrons with a U may settle in several states, and this is the lowest that a search found in this cell.", "The search for the ground state also went on from the structure and moments of another calculation of this crystal, which had ended lower than its usual starts, and whose times aren't counted here. That calculation began from its own structure, in space group R-3, which may have been a measured one.", "An antiferromagnet with a longer period may be lower."]}, "run_times": {"this_property": ["Our DFT code, r²SCAN+U single point with density of states (16 atoms, 108 k-points, 936-point k-mesh for the density of states, spin-polarised): 1.8 min on 16 vCPUs (Intel Xeon)."]}}